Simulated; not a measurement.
{"formula": "Ti2WFe", "space_group": "P4/mmm", "property": "relaxed structure and formation energy", "method": {"name": "r²SCAN", "program": "dft", "known_error": "On magnetic metals in our tests, it missed measured formation enthalpies by 0.08 eV per atom and volumes by 2% on average. Its competing phases and elements may have used any of our builds. Put on one zero, their energies agreed within 0.13 meV per atom in nine of ten, but about one magnetic run in fifty ended in another state."}, "notes": ["A learned potential took the relaxation's first steps, and DFT finished it. No distortion of lower symmetry was looked for, except any that an order of spins or orbitals brings, so the crystal may be unstable against one.", "The values with spin–orbit coupling rest on a further run, with no atom moved and the spins started along c. All the others leave it out.", "The hull is built from a list of measured and predicted phases of these elements, in the same method. Most of those were relaxed by a learned potential and then loosely by DFT, which in a few left the potential's cell as it was.", "In our tests the cohesive energies of 22 transition metals missed by 0.4 eV per atom on average, and a compound carries its elements' errors in proportion.", "The states at the Fermi level are averaged over about 0.1 eV.", "The formation energy is relative to ω-Ti (lower in r²SCAN than its usual form), bcc W and ferromagnetic bcc Fe.", "Our list of phases has no other structure of this formula, so none was compared.", "r²SCAN puts the magnetic metals Cr, Fe and Co too low in energy beside many of their compounds, so one that has been made can seem unstable, most of all where that element is among its competing phases. In our tests, the formation energies of CoSb, Co₂P, Zr₂Co, HfCo₂, FeGe, FeSi and Cr₃Si lay about 0.1 to 0.2 eV per atom above measured ones, but those of Pt's alloys with Cr or Fe (CrPt₃, FePt, FePt₃ and Fe₃Pt) lay about as far below.", "r²SCAN can give a metal moments that are too large, or that the real one lacks, and can choose the wrong order."], "values": {"formation_energy_eV_per_atom": -0.02, "energy_above_hull_meV_per_atom": 121, "cohesive_energy_eV_per_atom": 5.52, "band_gap_eV": 0.0, "states_at_fermi_level_per_eV_per_atom": 1.05, "unenhanced_sommerfeld_coefficient_mJ_per_K2_per_mol_of_atoms": 2.48, "density_g_per_cm3": 9.42, "volume_Å3_per_atom": 14.78, "magnetic_order": "antiferromagnetic", "kind_of_order_is_decided_in_this_method": true, "net_moment_μB_per_formula_unit": 0.0, "formation_energy_with_spin_orbit_eV_per_atom": -0.016, "band_gap_with_spin_orbit_eV": 0.0, "states_at_fermi_level_with_spin_orbit_per_eV_per_atom": 1.06, "dimensions_of_bonding": 3, "is_polar": false, "nearest_neighbours_Å": {"Ti–Fe": 2.64, "Ti–W": 2.72}, "neighbours": {"Ti": "4 Fe at 2.64 Å, 4 W at 2.72 Å and 6 Ti (1 at 2.96, 4 at 3.08 and 1 at 3.26 Å)", "W": "8 Ti at 2.72 Å, 4 W at 3.08 Å and 2 Fe at 3.11 Å", "Fe": "8 Ti at 2.64 Å, 4 Fe at 3.08 Å and 2 W at 3.11 Å"}, "lowest_mixture_of_other_formulas": [{"formula": "TiFe", "space_group": "Pm-3m", "share_of_atoms": 0.5, "formation_energy_eV_per_atom": -0.228, "structure_is_from": "the Materials Project"}, {"formula": "TiW4", "space_group": "R-3m", "share_of_atoms": 0.312, "formation_energy_eV_per_atom": -0.085, "structure_is_from": "our own calculations"}, {"formula": "Ti", "share_of_atoms": 0.188}], "energy_above_that_mixture_meV_per_atom": 121}, "structure": {"cell": {"a": 3.084, "c": 6.216}, "sites": [["Ti", "2g", 0, 0, 0.2621], ["W", "1c", 0.5, 0.5, 0], ["Fe", "1d", 0.5, 0.5, 0.5]], "relaxed_in": "r²SCAN", "before_relaxation": {"source": "a calculated one from the Alexandria database", "space_group": "P4/mmm", "cell": {"a": 3.042, "c": 6.297}, "sites": [["Ti", "2g", 0, 0, 0.2676], ["W", "1c", 0.5, 0.5, 0], ["Fe", "1d", 0.5, 0.5, 0.5]]}}, "run_times": {"relaxation_and_ground_state": ["The learned potential PET-OMat, first guess at the structure, which DFT may not use (4 atoms): 8 s on 4 vCPUs (AMD EPYC).", "r²SCAN single point, 5 runs (4 atoms, spin-polarised): from 11 s (144 k-points) to 75 s (810 k-points, light settings) on 4 vCPUs (Intel Xeon), summing to 2.8 min.", "r²SCAN relaxation, 2 runs (4 atoms, 6 steps): 13 s (576 k-points) and 22 s (648 k-points, spin-polarised) on 4 vCPUs (Intel Xeon).", "r²SCAN relaxation, 7 runs: from 12 s (4 atoms, 3,872 k-points, 5 steps) to 1.7 min (16 atoms, 180 k-points, spin-polarised, 7 steps) on 16 vCPUs (Intel Xeon), summing to 5.7 min.", "r²SCAN single point, 14 runs (light settings): from 7 s (4 atoms, 810 k-points) to 40 s (8 atoms, 400 k-points, spin-polarised) on 4 vCPUs (Intel Xeon), summing to 5.1 min.", "r²SCAN single point, 3 runs (spin-polarised): from 30 s (8 atoms, 1,936 k-points) to 62 s (16 atoms, 256 k-points, light settings) on 16 vCPUs (Intel Xeon), summing to 2.2 min.", "r²SCAN single point with band energies (8 atoms, 1,936 k-points, bands at 198 k-points, spin-polarised): 36 s on 16 vCPUs (Intel Xeon).", "r²SCAN single point with density of states (8 atoms, 200 k-points, 1,600-point k-mesh for the density of states, spin-polarised): 21 s on 16 vCPUs (Intel Xeon).", "r²SCAN+SOC single point with density of states (8 atoms, 200 k-points, 1,600-point k-mesh for the density of states): 69 s on 16 vCPUs (Intel Xeon).", "Together these used 3.2 vCPU-hours."]}}